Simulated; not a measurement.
{"material": "PtSn₄ with Pb on 2 of 16 Sn sites", "family": "alloyed compounds of solder joints and wire bonds", "design": {"compound": "PtSn4", "pad_additive": "none", "pad_percent": 50, "solder_additive": "Pb", "solder_percent": 10}, "formula": "Pt2Sn7Pb", "started_from": "a measured structure of the plain compound (Zeitschrift für Metallkunde 41, 298, 1950; Crystallography Open Database 1522862)", "space_group_of_that_start": "Ccce", "method": "r²SCAN, at 0 K, with the cell and atoms relaxed and without spin–orbit coupling", "check_against_measurements": {"summary": "For plain compounds the change of volume passed its check against diffraction, where differences between two missed by 1.6 percentage points (root mean square, 106 crystals), or 2.1 for those of Fe and Co (19). So did an additive's effect on it in alloys without Fe or Co, missing by 0.8 in 10 series. The heat was compared with calorimetry on 52 crystals, and on 11 additions, whose effects it missed by 3.7 kJ for each mole of atoms, against a bar of 2.5, and the energy above rivals is unchecked.", "properties": {"change of volume": {"bar": "missed, with an error in an additive's effect of 1.01 percentage points in alloys with Fe or Co, the only ones that missed, against a bar of 1 and 1.7 for predicting no change", "least_change_taken_as_resolved": "2.2 percentage points"}, "heat of reaction": {"bar": "missed, with an error in a change of 11 kJ for each mole of atoms, against a bar of 8 and 27 for predicting no change", "least_change_taken_as_resolved": "11.1 kJ/mol of atoms"}}}, "warnings": "The compound is in the lowest of the ordered structures that were tried, which isn't always the one that is known, and it may form only when hot or under pressure. Most measured compounds of Cu, Ni, Fe and Co give out more heat than is calculated, so a positive heat needn't mean that one doesn't form. The rivals are the elements and a list of binary compounds, calculated in the same way, with no solid solutions or ternary compounds. Phonons aren't tested.", "volume_change_on_forming_from_the_solid_elements_percent": -3.94, "heat_of_formation_kJ_per_mole_of_atoms": -28.53, "energy_above_its_rivals_kJ_per_mole_of_atoms": 2.27, "rivals_lowest_mixture_by_shares_of_the_atoms": {"Pb": 0.1, "PtSn2": 0.15, "PtSn4": 0.75}, "largest_move_of_an_atom_on_relaxing_angstrom": 0.16, "largest_strain_of_the_cells_shape_percent": 0.6, "passes_the_test_of_stability": true, "test_of_stability": "On relaxing, no atom moves by over 0.6 Å and the cell's shape strains by at most 12%. The crystal also lies at most 5 kJ for each mole of atoms above its rivals, or, if the compound without additives already lies above its own rivals, at most 5 kJ more than that.", "volume_cubic_angstrom_per_atom": 24.465, "density_g_per_cm3": 9.695, "structure_before_relaxing": {"cell_angstrom": [[6.6397, 0.0, 0.0], [3.2101, 8.6352, 0.0], [3.2101, -1.1489, 8.5584]], "symbols": ["Pt", "Pt", "Sn", "Sn", "Sn", "Sn", "Pb", "Sn", "Sn", "Sn", "Pt", "Pt", "Sn", "Sn", "Sn", "Sn", "Sn", "Pb", "Sn", "Sn"], "fractional_positions": [[-0.0, 0.0, 0.25], [-0.0, 0.5, 0.25], [0.25, 0.8605, 0.4375], [0.75, 0.1395, 0.5625], [0.75, 0.8125, 0.3895], [0.25, 0.6875, 0.1105], [0.75, 0.8125, 0.7355], [0.25, 0.6875, 0.7645], [0.25, 0.5145, 0.4375], [0.75, 0.4855, 0.5625], [0.0, 0.5, 0.75], [0.0, -0.0, 0.75], [0.25, 0.3605, 0.9375], [0.75, 0.6395, 0.0625], [0.75, 0.3125, 0.8895], [0.25, 0.1875, 0.6105], [0.75, 0.3125, 0.2355], [0.25, 0.1875, 0.2645], [0.25, 0.0145, 0.9375], [0.75, 0.9855, 0.0625]]}, "structure_after_relaxing": {"cell_angstrom": [[6.6135, -0.0134, -0.0192], [3.1802, 8.6585, 0.0145], [3.175, -1.1356, 8.5262]], "symbols": ["Pt", "Pt", "Sn", "Sn", "Sn", "Sn", "Pb", "Sn", "Sn", "Sn", "Pt", "Pt", "Sn", "Sn", "Sn", "Sn", "Sn", "Pb", "Sn", "Sn"], "fractional_positions": [[-0.00796, -0.00219, 0.25086], [-0.00786, 0.50672, 0.24992], [0.24086, 0.85391, 0.44015], [0.75914, 0.14609, 0.55985], [0.74006, 0.81225, 0.3869], [0.2473, 0.691, 0.10297], [0.73004, 0.81585, 0.72957], [0.24839, 0.68633, 0.76914], [0.24674, 0.52275, 0.43648], [0.75326, 0.47725, 0.56352], [0.00786, 0.49328, 0.75008], [0.00796, 0.00219, 0.74914], [0.2517, 0.35872, 0.94249], [0.7483, 0.64128, 0.05751], [0.7527, 0.309, 0.89703], [0.25994, 0.18775, 0.6131], [0.75161, 0.31367, 0.23086], [0.26996, 0.18415, 0.27043], [0.23644, 0.03223, 0.9462], [0.76356, 0.96777, 0.0538]]}, "additives_sites": "One ordered arrangement, the lowest that the learned potential PET-MAD found on relaxing candidates. It also gave the starting volume.", "unused_percentage": "Where the design's additive is \"none\", nothing is added, and the percentage beside it has no effect.", "run_times": ["search of arrangements with the learned potential PET-MAD (20 atoms): 27 s on 16 vCPUs (AMD EPYC).", "r²SCAN relaxation of the cell, 2 runs (20 atoms): 237 to 615 s each on 16 vCPUs (Intel Xeon).", "r²SCAN bands in the DFT code (20 atoms): 53 s on 16 vCPUs (AMD EPYC)."]}